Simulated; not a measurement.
{"formula": "Ba4SeS3", "space_group": "Cmmm", "property": "Bader charges", "method": {"name": "r²SCAN+rVV10, with Bader's analysis of the density", "program": "our DFT code", "known_error": "In our tests on over 100 crystals, our DFT code's and VASP's mean charges of an element differed by 0.01 e in the median, and by about 0.3 e at most, in perchlorates, where our DFT code's match a calculation with all the electrons."}, "notes": ["A Bader charge is not an oxidation state: in a salt it's usually smaller, and in an alloy it also counts how the atoms share the space.", "Our own script averages the atoms' charges, and gives any maximum of the density on a bond between two like atoms of a non-metal or metalloid to those atoms.", "The remaining notes are on the crystal's structure and ground state.", "The gap in r²SCAN+rVV10 is typically 20 to 30% too narrow, by our tests."], "values": {"mean_charges_e": {"Ba": 1.46, "Se": -1.43, "S": -1.47}, "mean_basin_volumes_Å3": {"Ba": 28.0, "Se": 41.8, "S": 38.1}}, "structure": {"cell": {"a": 9.118, "b": 12.894, "c": 4.558}, "sites": [["Ba", "4g", 0.2446, 0, 0], ["Ba", "4j", 0, 0.2473, 0.5], ["Se", "2c", 0.5, 0, 0.5], ["S", "2d", 0, 0, 0.5], ["S", "4e", 0.25, 0.25, 0]], "relaxed_in": "r²SCAN+rVV10", "starting_structure": "a calculated one from the Alexandria database"}, "ground_state": {"method": "r²SCAN+rVV10", "program": "our DFT code", "energy_above_hull_meV_per_atom": 5, "magnetic_order": "none"}, "run_times": {"this_property": ["Our DFT code, r²SCAN+rVV10 single point with Bader charges (8 atoms, 128 k-points): 19 s on 4 vCPUs (AMD EPYC)."]}}